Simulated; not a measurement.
{"formula": "LiV(PO4)F", "space_group": "P-1", "property": "lattice thermal conductivity", "of": {"temperature_K": 300}, "method": {"name": "the phonons' Boltzmann equation with three-phonon, four-phonon and isotope scattering but none by spins, and wave-like tunnelling between branches, on forces from r²SCAN+U", "program": "The DFT code, phono3py 4.13 and FourPhonon 1.3, with our own scripts for the force constants", "known_error": "In our test of r²SCAN near 300 K on 44 crystals that are bonded in three dimensions, it lay typically 13% above single crystals' measured values and 50% above polycrystals', and one in ten was off by a factor of 2. None of those was a metal or a magnet, or held hydrogen."}, "notes": ["The crystal is taken as perfectly ordered, and any mixing of its elements on one kind of site, as in a solid solution, would usually lower the conductivity, and greatly if their masses differ widely.", "The conductivity is a mean over directions, for the perfect lattice as it is at 0 K, whether or not that survives to this temperature.", "The force constants were fitted to the forces in 142 randomly displaced supercells, with Born charges found by perturbation theory with PBEsol+U, on the crystal as relaxed in that, with a U of 2.4 eV on V.", "The forces are those of the ferromagnetic state that was calculated, at 0 K. Heat that the spins carry is left out, and so is their scattering of phonons. That scattering would lower the lattice's part, above all where the spins are disordered. In our test at 300 K, MnF₂, MnO and MnTe, and NiO and Fe₂O₃ with a U, came out at 0.7 to 1.4 times their measured conductivities, but Cr₂O₃ at 3.4 times.", "The strongest bonds set the cubic forces' share, which says little of a loosely held atom.", "The carriers' medians are weighted by the heat that each mode carries, and that of the free path needn't be the product of the other two. These medians follow whichever modes still carry the heat, so more scattering can raise them.", "Branches are counted from the lowest at each wavevector.", "The phonons' mesh has 405 wavevectors, and a listed mode's share of the heat is that of all its equivalent wavevectors together. The modes nearest Γ also stand for the longer waves that the mesh misses, so their shares, and those of the lowest frequencies, depend on the mesh.", "Tunnelling between branches is in the conductivity, and is left out of the shares of the heat and of the medians.", "An element's sites are numbered in the order in which the structure lists them.", "The heat capacity and the diffusivity too are the vibrations' alone.", "Wavevectors q are in the reciprocal axes of the conventional cell.", "The remaining notes are on the crystal's structure and ground state.", "In our tests on oxides, the gap in r²SCAN with a U missed measured ones by 0.5 eV on average, and was about as often too wide as too narrow.", "r²SCAN+U can choose the wrong magnetic order, or give one to a crystal that really has none."], "caution": "The crystal's structure or ground state is in some doubt; see the notes after the results.", "structure": {"cell": {"a": 5.157, "b": 5.307, "c": 7.282, "alpha": 106.8, "beta": 108.91, "gamma": 97.96}, "sites": [["Li", "2i", 0.268, 0.6173, 0.1886], ["V", "1a", 0, 0, 0], ["V", "1b", 0, 0, 0.5], ["P", "2i", 0.3217, 0.6403, 0.7648], ["O", "2i", 0.1236, 0.6623, 0.8878], ["O", "2i", 0.2487, 0.7847, 0.6096], ["O", "2i", 0.3101, 0.3405, 0.6581], ["O", "2i", 0.3685, 0.2424, 0.0782], ["F", "2i", 0.1357, 0.9297, 0.2649]], "relaxed_in": "r²SCAN+U (U = 1 eV on V)", "starting_structure": "a calculated one from the Materials Project"}, "values": {"conductivity_W_per_m_K": 3.8, "conductivity_by_axis_W_per_m_K": {"a": 3.2, "b": 5.0, "c": 3.2}, "principal_conductivities_W_per_m_K": [3.0, 3.4, 5.0], "isotopically_pure_conductivity_W_per_m_K": 3.8, "conductivity_in_100_nm_grains_W_per_m_K": 3.1, "conductivity_by_axis_within_one_100_nm_grain_W_per_m_K": {"a": 2.7, "b": 4.0, "c": 2.7}, "frequency_below_which_heat_is_carried_in_100_nm_grains_cm-1": {"50%": 90, "90%": 322}, "percent_of_heat_by_the_lowest_three_branches_in_100_nm_grains": 71, "lattice_thermal_diffusivity_mm2_per_s": 1.5, "isochoric_heat_capacity_MJ_per_m3_K": 2.6, "heat_carriers": {"median_free_path_nm": 17, "median_speed_km_per_s": 3.5, "median_lifetime_ps": 3.9, "percent_of_heat_capacity_that_carries_half_the_heat": 0.97}, "frequency_below_which_heat_is_carried_cm-1": {"50%": 77, "90%": 275}, "percent_of_heat_by_frequency_cm-1": {"0 to 50": 19, "50 to 100": 44, "100 to 150": 17, "150 to 200": 5, "200 to 250": 3, "250 to 300": 2, "300 to 350": 2, "350 to 400": 2, "over 400": 5}, "percent_of_heat_by_branch": {"1": 27, "2": 29, "3": 20, "4": 3, "5": 2, "6": 2, "7 to 48": 17}, "modes_that_carry_the_most_heat": [{"branch": 3, "at": "q = (0, 1/9, 0)", "equivalent_wavevectors": 2, "frequency_cm-1": 61, "speed_km_per_s": 7.8, "lifetime_ps": 11, "percent_of_heat": 4.0}, {"branch": 2, "at": "q = (1/9, 0, 0)", "equivalent_wavevectors": 2, "frequency_cm-1": 35, "speed_km_per_s": 4.3, "lifetime_ps": 24, "percent_of_heat": 2.8}, {"branch": 2, "at": "q = (0, 1/9, 0)", "equivalent_wavevectors": 2, "frequency_cm-1": 33, "speed_km_per_s": 4.4, "lifetime_ps": 23, "percent_of_heat": 2.5}, {"branch": 1, "at": "q = (0, 1/9, −1/5)", "equivalent_wavevectors": 2, "frequency_cm-1": 34, "speed_km_per_s": 3.4, "lifetime_ps": 29, "percent_of_heat": 2.4}, {"branch": 1, "at": "q = (0, 1/9, 0)", "equivalent_wavevectors": 2, "frequency_cm-1": 26, "speed_km_per_s": 3.5, "lifetime_ps": 26, "percent_of_heat": 1.9}, {"branch": 1, "at": "q = (1/9, −1/9, 0)", "equivalent_wavevectors": 2, "frequency_cm-1": 34, "speed_km_per_s": 3.8, "lifetime_ps": 21, "percent_of_heat": 1.8}, {"branch": 3, "at": "q = (0, 1/9, −1/5)", "equivalent_wavevectors": 2, "frequency_cm-1": 72, "speed_km_per_s": 6.5, "lifetime_ps": 5.2, "percent_of_heat": 1.6}, {"branch": 1, "at": "q = (1/9, 0, 0)", "equivalent_wavevectors": 2, "frequency_cm-1": 22, "speed_km_per_s": 2.9, "lifetime_ps": 31, "percent_of_heat": 1.6}], "heat_capacity_weighted_anharmonic_linewidth_percent_of_frequency": 4.0, "cubic_forces_at_classical_thermal_displacements_percent_of_harmonic": 14, "four_phonon_percent_of_heat_carrying_phonons_scattering": 14, "tunnelling_percent_of_conductivity": 16}, "ground_state": {"method": "r²SCAN+U", "program": "dft", "energy_above_hull_meV_per_atom": 0, "magnetic_order": "ferromagnetic", "kind_of_order_is_decided_in_this_method": false}, "notes_on_the_results": {"notes": ["The direction of the lowest principal value lies 34° from a.", "The conductivity would be 17% higher without four-phonon scattering, and unchanged in the relaxation-time approximation.", "Our own correction for the longest sound waves, which phono3py's mesh samples poorly, gives 13% of the conductivity.", "The grains' walls are taken to scatter every phonon. The conductivity in grains includes 0.59 W/(m K) of tunnelling, which was calculated again with the walls' scattering added to the modes' widths. The values by axis within one grain include tunnelling.", "Tunnelling isn't calculated again for the mean values without four-phonon scattering and with one isotope of each element, but is held at 0.59 W/(m K).", "By the fitted force constants, the lowest optical mode at Γ is 118 cm⁻¹, with 88% of its kinetic energy on O (47% on O2 and 33% on O3); and the lowest mode of the waves that double the cell, at q = (1/2, 0, 0), is 76 cm⁻¹, moving the atoms mostly along c, with 37% of its kinetic energy on V (22% on V2 and 15% on V1), 35% on O (13% on O1 and 12% on O2) and 13% on F. A mode can be low because its atoms are heavy, so these shares needn't show which atom is held most loosely.", "A separate calculation of its harmonic spectrum, by frozen waves, found no imaginary mode at its own wavevectors.", "The remaining notes are on the crystal's structure and ground state.", "The magnetic order is undecided, since the lowest states are too close to rank with confidence.", "The gap depends on the order: in r²SCAN+U and on the same k-points, another state, with opposed spins and no net moment, has a gap that is 0.29 eV wider."]}, "run_times": {"this_property": ["Drawing of randomly displaced supercells: 4 s on 4 vCPUs (AMD EPYC).", "r²SCAN+U single point, 146 runs (spin-polarised): from 19 s (48 atoms, 12 k-points) to 97 s (80 atoms, 12 k-points) on 16 vCPUs, summing to 1.8 h.", "PBEsol+U single point, 4 runs (16 atoms, spin-polarised): from 10 s (40 k-points, light settings) to 21 s (60 k-points) on 4 vCPUs (AMD EPYC), summing to 57 s.", "PBEsol+U single point (16 atoms, 245 k-points, spin-polarised): 21 s on 16 vCPUs (AMD EPYC).", "PBEsol+U search for the lowest filling of the orbitals, 2 runs (16 atoms, 18 k-points, spin-polarised, light settings): 9 to 32 s each on 4 vCPUs (AMD EPYC).", "PBEsol+U relaxation (16 atoms, 60 k-points, spin-polarised, 6 steps): 10 s on 16 vCPUs (AMD EPYC).", "PBEsol+U single point with band energies, 3 runs (16 atoms, 245 k-points, spin-polarised): from 19 s (bands at 188 k-points) to 25 s (bands at 15 k-points) on 16 vCPUs, summing to 66 s.", "PBEsol+U DFPT permittivity and Born charges with their ground state (16 atoms, 84 k-points, further k-points of its own for the field's response, spin-polarised): 77 s on 16 vCPUs (AMD EPYC).", "phono3py and FourPhonon, phonon Boltzmann transport with three-phonon scattering and randomly sampled four-phonon processes, after a fit of force constants to given forces (16 atoms, 405 three-phonon q-points): 10 min on 16 vCPUs (Intel Xeon).", "Together these used 33 vCPU-hours."]}}